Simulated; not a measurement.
{"formula": "Hg3BrF", "space_group": "Imm2", "property": "electric field gradients and quadrupole couplings", "method": {"name": "r²SCAN+rVV10", "program": "dft", "known_error": "These runs use's own PAW data, which differ from the ground state's."}, "notes": ["The gradients are for atoms at rest. Vzz is the tensor's principal value of largest size. A coupling is the size of eQVzz/h, for the isotope's tabulated quadrupole moment Q (Stone, IAEA, INDC(NDS)-0833, 2021). A site's number counts its element's sites in the structure's order.", "Spin–orbit coupling is left out, which can move the gradients at and beside Hg. In our tests it moved some heavy elements' by next to nothing, and Bi's in Bi₂Se₃ by over half."], "caution": "Some of these results are doubtful; see the notes after them.", "structure": {"cell": {"a": 3.991, "b": 8.835, "c": 7.551}, "sites": [["Hg", "2a", 0, 0, 0], ["Hg", "4d", 0, 0.2887, 0.08], ["Br", "2a", 0, 0, 0.439], ["F", "2b", 0, 0.5, 0.2747]], "relaxed_in": "r²SCAN+rVV10", "starting_structure": "a calculated one from the Alexandria database"}, "values": {"sites": {"Hg1": {"Vzz_1e21_V_per_m2": -54.1, "asymmetry": 0.13, "Vzz_axis": "along b", "isotope": "201Hg", "quadrupole_coupling_size_MHz": 506, "highest_NQR_line_MHz": 254}, "Hg2": {"Vzz_1e21_V_per_m2": -28.2, "asymmetry": 0.14, "Vzz_axis": "towards a neighbouring Hg", "isotope": "201Hg", "quadrupole_coupling_size_MHz": 264, "highest_NQR_line_MHz": 132}, "Br": {"Vzz_1e21_V_per_m2": -10.2, "asymmetry": 0.19, "isotope": "79Br", "quadrupole_coupling_size_MHz": 75.9, "highest_NQR_line_MHz": 38.2}, "F": {"Vzz_1e21_V_per_m2": -3.91, "asymmetry": 0.88}}}, "ground_state": {"method": "r²SCAN+rVV10", "program": "dft", "energy_above_hull_meV_per_atom": 103, "magnetic_order": "none"}, "notes_on_the_results": {"notes": ["We haven't compared a gradient at Hg1 and Hg2 with measurement, so the known error doesn't cover it.", "Where the asymmetry is near 1, Vzz's sign and axis say little.", "The remaining notes are on the crystal's structure and ground state.", "The crystal's relaxation moved far from the starting structure.", "The crystal's strongest bonds, judged by their lengths, formed chains before its relaxation, and now form a three-dimensional network.", "At its size, the gap in r²SCAN+rVV10 is typically 20 to 40% too narrow, by our tests, and can be under half the real one."]}, "run_times": {"this_property": ["r²SCAN+rVV10 single point with electric field gradients (5 atoms, 320 k-points): 14 s on 4 vCPUs (Intel Xeon)."]}}